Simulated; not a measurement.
{"material": "amorphous Ho₀.₆Dy₀.₄O₁.₅ on GaN", "family": "amorphous insulators on GaN and silicon carbide", "design": {"channel": "GaN", "host": "Ho", "guest": "Dy", "share": 0.4, "nitrogen": 0}, "what": "one periodic stack of amorphous Ho₀.₆Dy₀.₄O₁.₅ and GaN(0001), with two interfaces", "formula": "Dy16Ga120Ho24H18N120O69", "method": "Quenched from the melt with the learned potential PET-MAD, and partly relaxed in r²SCAN (our DFT code) with the channel's inner planes held. The barriers use this stack's line-up, HSE06 edges for the channel, and dielectric-dependent PBE0 edges for the vibrating glass. The channel is two mirrored halves, whose backs are capped with hydrogen and face each other across a gap.", "check_against_measurements": {"summary": "Barriers for holes were compared with 18 photoemission values from three groups, mostly of simple oxides on GaN. A change of insulator within one group's values was 0.63 eV off, against 1.03 eV for predicting no change, but among the metal oxides alone it was hardly better than predicting no change. Barriers for electrons failed the same check (1.6 eV off, no better than no change), and oxynitrides, the interface's own dipole and the other properties are unchecked.", "properties": {"barrier for holes": {"bar": "missed, with an error in a change of 0.63 eV, where 0.5 was allowed and predicting no change gives 1.03", "least_change_taken_as_resolved": "0.65 eV"}}, "failed": {"barrier for electrons": "an error in a change of 1.63 eV, against a bar of 0.50 and 1.60 for predicting no change"}}, "known_limit": "Against 12 measured cases on GaN and SiC, ten of this method's conduction edges were within about 0.8 eV, as often high as low. MgO's was about 3 eV too low, and that of an oxide of Al and Ti 1.5 eV too high. So a change in the barrier for electrons between insulators was no better than predicting none. Where our DFT code holds a lanthanide's 4f shell in the core, it uses pslibrary's PAW files with an added f projector. That projector was set by agreement with VASP, so a repeat in VASP isn't wholly independent.", "caveats": ["The learned potential treated Dy as Y. DFT has Dy with its 4f shell in the core, so the edges leave out any 4f levels.", "The learned potential treated Ho as Y. DFT has Ho with its 4f shell in the core, so the edges leave out any 4f levels.", "By our own rule, a cell is partly crystallised if its cations' strongest Bragg peak is over half a perfect crystal's. Glassy ones have 0.15 to 0.4 of it, and some lie between.", "The hybrid's gaps of these glasses can miss those of real films by about 2 eV either way. Silica's is 9.9 eV against a measured 8.9 (Afanas'ev and Stesmans, 2000), and MgO's barriers on GaN are 2.3 eV for holes and 0.1 for electrons, against a measured 1.2 and 2.8 (Supardan and colleagues, 2019)."], "quench_ps": 13.8, "partly_crystallised": false, "strongest_bragg_peak_of_the_cations": 0.265, "barriers_ev": {"electrons": 1.274, "holes": 0.947}, "r2scan_gap_at_one_k_point_ev": 2.339, "largest_force_left_ev_angstrom": 0.043, "structure_from_learned_potential": {"lattice_angstrom": [[9.567, 5.524, 0.0], [-9.567, 5.524, 0.0], [0.0, 0.0, 45.675]], "sites_fractional": [["Ga", 0.0054, 0.5016, 0.6131], ["Ga", 0.1681, 0.8357, 0.6132], ["Ga", 0.0013, 0.9941, 0.6143], ["Ga", 0.1679, 0.3337, 0.6167], ["Ga", 0.3366, 0.6702, 0.6158], ["Ga", 0.3356, 0.1675, 0.605], ["Ga", 0.4978, 0.4997, 0.616], ["Ga", 0.6725, 0.8292, 0.6163], ["Ga", 0.5071, 0.0024, 0.6142], ["Ga", 0.6727, 0.3296, 0.6125], ["Ga", 0.8293, 0.6546, 0.6131], ["Ga", 0.8401, 0.1588, 0.6161], ["N", 0.1716, 0.6699, 0.6001], ["N", 0.3386, 0.0014, 0.599], ["N", 0.167, 0.1662, 0.6002], ["N", 0.3327, 0.5001, 0.6012], ["N", 0.5055, 0.8334, 0.6012], ["N", 0.5045, 0.3351, 0.6002], ["N", 0.6641, 0.6609, 0.6002], ["N", 0.8362, 0.9951, 0.6003], ["N", 0.675, 0.1638, 0.5999], ["N", 0.8369, 0.4951, 0.5984], ["N", 0.9972, 0.8266, 0.5998], ["N", 0.0024, 0.3306, 0.6009], ["Ga", 0.1677, 0.6667, 0.5575], ["Ga", 0.3342, 0.9981, 0.5561], ["Ga", 0.1641, 0.167, 0.5567], ["Ga", 0.333, 0.5002, 0.5583], ["Ga", 0.501, 0.8327, 0.5583], ["Ga", 0.503, 0.3365, 0.5565], ["Ga", 0.6662, 0.6665, 0.5578], ["Ga", 0.8327, 0.9993, 0.5578], ["Ga", 0.6684, 0.1659, 0.5575], ["Ga", 0.8345, 0.5, 0.5566], ["Ga", 0.9992, 0.8323, 0.5574], ["Ga", 0.9997, 0.3324, 0.5581], ["N", 0.0, 0.5, 0.5434], ["N", 0.1667, 0.8333, 0.5434], ["N", 0.0, 0.0, 0.5434], ["N", 0.1667, 0.3333, 0.5434], ["N", 0.3333, 0.6667, 0.5434], ["N", 0.3333, 0.1667, 0.5434], ["N", 0.5, 0.5, 0.5434], ["N", 0.6667, 0.8333, 0.5434], ["N", 0.5, 0.0, 0.5434], ["N", 0.6667, 0.3333, 0.5434], ["N", 0.8333, 0.6667, 0.5434], ["N", 0.8333, 0.1667, 0.5434], ["Ga", 0.0, 0.5, 0.5006], ["Ga", 0.1667, 0.8333, 0.5006], ["Ga", 0.0, 0.0, 0.5006], ["Ga", 0.1667, 0.3333, 0.5006], ["Ga", 0.3333, 0.6667, 0.5006], ["Ga", 0.3333, 0.1667, 0.5006], ["Ga", 0.5, 0.5, 0.5006], ["Ga", 0.6667, 0.8333, 0.5006], ["Ga", 0.5, 0.0, 0.5006], ["Ga", 0.6667, 0.3333, 0.5006], ["Ga", 0.8333, 0.6667, 0.5006], ["Ga", 0.8333, 0.1667, 0.5006], ["N", 0.1667, 0.6667, 0.4865], ["N", 0.3333, 1.0, 0.4865], ["N", 0.1667, 0.1667, 0.4865], ["N", 0.3333, 0.5, 0.4865], ["N", 0.5, 0.8333, 0.4865], ["N", 0.5, 0.3333, 0.4865], ["N", 0.6667, 0.6667, 0.4865], ["N", 0.8333, 1.0, 0.4865], ["N", 0.6667, 0.1667, 0.4865], ["N", 0.8333, 0.5, 0.4865], ["N", 0.0, 0.8333, 0.4865], ["N", 1.0, 0.3333, 0.4865], ["Ga", 0.1667, 0.6667, 0.4437], ["Ga", 0.3333, 1.0, 0.4437], ["Ga", 0.1667, 0.1667, 0.4437], ["Ga", 0.3333, 0.5, 0.4437], ["Ga", 0.5, 0.8333, 0.4437], ["Ga", 0.5, 0.3333, 0.4437], ["Ga", 0.6667, 0.6667, 0.4437], ["Ga", 0.8333, 1.0, 0.4437], ["Ga", 0.6667, 0.1667, 0.4437], ["Ga", 0.8333, 0.5, 0.4437], ["Ga", 0.0, 0.8333, 0.4437], ["Ga", 1.0, 0.3333, 0.4437], ["N", 0.0, 0.5, 0.4297], ["N", 0.1667, 0.8333, 0.4297], ["N", 0.0, 0.0, 0.4297], ["N", 0.1667, 0.3333, 0.4297], ["N", 0.3333, 0.6667, 0.4297], ["N", 0.3333, 0.1667, 0.4297], ["N", 0.5, 0.5, 0.4297], ["N", 0.6667, 0.8333, 0.4297], ["N", 0.5, 0.0, 0.4297], ["N", 0.6667, 0.3333, 0.4297], ["N", 0.8333, 0.6667, 0.4297], ["N", 0.8333, 0.1667, 0.4297], ["Ga", 0.0, 0.5, 0.3868], ["Ga", 0.1667, 0.8333, 0.3868], ["Ga", 0.0, 0.0, 0.3868], ["Ga", 0.1667, 0.3333, 0.3868], ["Ga", 0.3333, 0.6667, 0.3868], ["Ga", 0.3333, 0.1667, 0.3868], ["Ga", 0.5, 0.5, 0.3868], ["Ga", 0.6667, 0.8333, 0.3868], ["Ga", 0.5, 0.0, 0.3868], ["Ga", 0.6667, 0.3333, 0.3868], ["Ga", 0.8333, 0.6667, 0.3868], ["Ga", 0.8333, 0.1667, 0.3868], ["N", 0.1667, 0.6667, 0.3728], ["N", 0.3333, 1.0, 0.3728], ["N", 0.1667, 0.1667, 0.3728], ["N", 0.3333, 0.5, 0.3728], ["N", 0.5, 0.8333, 0.3728], ["N", 0.5, 0.3333, 0.3728], ["N", 0.6667, 0.6667, 0.3728], ["N", 0.8333, 1.0, 0.3728], ["N", 0.6667, 0.1667, 0.3728], ["N", 0.8333, 0.5, 0.3728], ["N", 0.0, 0.8333, 0.3728], ["N", 1.0, 0.3333, 0.3728], ["H", 0.3333, 1.0, 0.3505], ["H", 0.1667, 0.1667, 0.3505], ["H", 0.3333, 0.5, 0.3505], ["H", 0.5, 0.8333, 0.3505], ["H", 0.6667, 0.6667, 0.3505], ["H", 0.6667, 0.1667, 0.3505], ["H", 0.8333, 0.5, 0.3505], ["H", 0.0, 0.8333, 0.3505], ["H", 1.0, 0.3333, 0.3505], ["Ga", 0.9967, 0.501, 0.9997], ["Ga", 0.1686, 0.8382, 0.0005], ["Ga", 0.9967, 0.0024, 0.0005], ["Ga", 0.1657, 0.3382, 0.9967], ["Ga", 0.3288, 0.6694, 0.9989], ["Ga", 0.3296, 0.171, 0.0004], ["Ga", 0.4968, 0.5031, 0.9995], ["Ga", 0.6631, 0.8348, 0.0089], ["Ga", 0.5005, 0.0037, 0.0016], ["Ga", 0.6614, 0.3406, 0.9978], ["Ga", 0.8393, 0.6725, 0.0004], ["Ga", 0.8336, 0.173, 0.9986], ["N", 0.1637, 0.6688, 0.0141], ["N", 0.3341, 0.0056, 0.0144], ["N", 0.162, 0.1714, 0.0137], ["N", 0.3309, 0.5035, 0.0133], ["N", 0.4957, 0.8333, 0.0154], ["N", 0.4967, 0.3377, 0.014], ["N", 0.6678, 0.6689, 0.0141], ["N", 0.8296, 0.0044, 0.0143], ["N", 0.6681, 0.175, 0.0132], ["N", 0.8293, 0.5011, 0.0138], ["N", 0.0021, 0.8391, 0.0148], ["N", 0.9998, 0.3352, 0.0134], ["Ga", 0.166, 0.6666, 0.0566], ["Ga", 0.333, 0.0009, 0.057], ["Ga", 0.1666, 0.1684, 0.0563], ["Ga", 0.3323, 0.4997, 0.056], ["Ga", 0.4969, 0.8327, 0.0582], ["Ga", 0.5001, 0.3336, 0.0566], ["Ga", 0.6668, 0.6644, 0.0576], ["Ga", 0.8352, 0.003, 0.0577], ["Ga", 0.6678, 0.1689, 0.0562], ["Ga", 0.8327, 0.4991, 0.0564], ["Ga", 0.0007, 0.834, 0.057], ["Ga", 0.001, 0.3339, 0.0561], ["N", 0.0, 0.5, 0.0709], ["N", 0.1667, 0.8333, 0.0709], ["N", 0.0, 0.0, 0.0709], ["N", 0.1667, 0.3333, 0.0709], ["N", 0.3333, 0.6667, 0.0709], ["N", 0.3333, 0.1667, 0.0709], ["N", 0.5, 0.5, 0.0709], ["N", 0.6667, 0.8333, 0.0709], ["N", 0.5, 0.0, 0.0709], ["N", 0.6667, 0.3333, 0.0709], ["N", 0.8333, 0.6667, 0.0709], ["N", 0.8333, 0.1667, 0.0709], ["Ga", 0.0, 0.5, 0.1137], ["Ga", 0.1667, 0.8333, 0.1137], ["Ga", 0.0, 0.0, 0.1137], ["Ga", 0.1667, 0.3333, 0.1137], ["Ga", 0.3333, 0.6667, 0.1137], ["Ga", 0.3333, 0.1667, 0.1137], ["Ga", 0.5, 0.5, 0.1137], ["Ga", 0.6667, 0.8333, 0.1137], ["Ga", 0.5, 0.0, 0.1137], ["Ga", 0.6667, 0.3333, 0.1137], ["Ga", 0.8333, 0.6667, 0.1137], ["Ga", 0.8333, 0.1667, 0.1137], ["N", 0.1667, 0.6667, 0.1277], ["N", 0.3333, 1.0, 0.1277], ["N", 0.1667, 0.1667, 0.1277], ["N", 0.3333, 0.5, 0.1277], ["N", 0.5, 0.8333, 0.1277], ["N", 0.5, 0.3333, 0.1277], ["N", 0.6667, 0.6667, 0.1277], ["N", 0.8333, 1.0, 0.1277], ["N", 0.6667, 0.1667, 0.1277], ["N", 0.8333, 0.5, 0.1277], ["N", 0.0, 0.8333, 0.1277], ["N", 1.0, 0.3333, 0.1277], ["Ga", 0.1667, 0.6667, 0.1706], ["Ga", 0.3333, 1.0, 0.1706], ["Ga", 0.1667, 0.1667, 0.1706], ["Ga", 0.3333, 0.5, 0.1706], ["Ga", 0.5, 0.8333, 0.1706], ["Ga", 0.5, 0.3333, 0.1706], ["Ga", 0.6667, 0.6667, 0.1706], ["Ga", 0.8333, 1.0, 0.1706], ["Ga", 0.6667, 0.1667, 0.1706], ["Ga", 0.8333, 0.5, 0.1706], ["Ga", 0.0, 0.8333, 0.1706], ["Ga", 1.0, 0.3333, 0.1706], ["N", 0.0, 0.5, 0.1846], ["N", 0.1667, 0.8333, 0.1846], ["N", 0.0, 0.0, 0.1846], ["N", 0.1667, 0.3333, 0.1846], ["N", 0.3333, 0.6667, 0.1846], ["N", 0.3333, 0.1667, 0.1846], ["N", 0.5, 0.5, 0.1846], ["N", 0.6667, 0.8333, 0.1846], ["N", 0.5, 0.0, 0.1846], ["N", 0.6667, 0.3333, 0.1846], ["N", 0.8333, 0.6667, 0.1846], ["N", 0.8333, 0.1667, 0.1846], ["Ga", 0.0, 0.5, 0.2274], ["Ga", 0.1667, 0.8333, 0.2274], ["Ga", 0.0, 0.0, 0.2274], ["Ga", 0.1667, 0.3333, 0.2274], ["Ga", 0.3333, 0.6667, 0.2274], ["Ga", 0.3333, 0.1667, 0.2274], ["Ga", 0.5, 0.5, 0.2274], ["Ga", 0.6667, 0.8333, 0.2274], ["Ga", 0.5, 0.0, 0.2274], ["Ga", 0.6667, 0.3333, 0.2274], ["Ga", 0.8333, 0.6667, 0.2274], ["Ga", 0.8333, 0.1667, 0.2274], ["N", 0.1667, 0.6667, 0.2415], ["N", 0.3333, 1.0, 0.2415], ["N", 0.1667, 0.1667, 0.2415], ["N", 0.3333, 0.5, 0.2415], ["N", 0.5, 0.8333, 0.2415], ["N", 0.5, 0.3333, 0.2415], ["N", 0.6667, 0.6667, 0.2415], ["N", 0.8333, 1.0, 0.2415], ["N", 0.6667, 0.1667, 0.2415], ["N", 0.8333, 0.5, 0.2415], ["N", 0.0, 0.8333, 0.2415], ["N", 1.0, 0.3333, 0.2415], ["H", 0.3333, 1.0, 0.2638], ["H", 0.1667, 0.1667, 0.2638], ["H", 0.3333, 0.5, 0.2638], ["H", 0.5, 0.8333, 0.2638], ["H", 0.6667, 0.6667, 0.2638], ["H", 0.6667, 0.1667, 0.2638], ["H", 0.8333, 0.5, 0.2638], ["H", 0.0, 0.8333, 0.2638], ["H", 1.0, 0.3333, 0.2638], ["O", 0.8385, 0.1748, 0.9576], ["Ho", 0.3212, 0.508, 0.6849], ["O", 0.3343, 0.6877, 0.9592], ["O", 0.2, 0.0965, 0.769], ["O", 0.2197, 0.3001, 0.8314], ["O", 0.987, 0.4964, 0.9598], ["O", 0.534, 0.8185, 0.7828], ["Ho", 0.6836, 0.7959, 0.7397], ["Dy", 0.0856, 0.1229, 0.8037], ["O", 0.6775, 0.3227, 0.6524], ["Ho", 0.5745, 0.8035, 0.8732], ["Ho", 0.0839, 0.682, 0.8042], ["Ho", 0.3981, 0.4156, 0.8602], ["O", 0.3067, 0.1751, 0.9606], ["O", 0.342, 0.8714, 0.7041], ["O", 0.2082, 0.4144, 0.8915], ["O", 0.4178, 0.1097, 0.8298], ["O", 0.1854, 0.5724, 0.7134], ["O", 0.617, 0.9723, 0.7255], ["O", 0.7997, 0.6137, 0.6522], ["O", 0.6835, 0.1485, 0.7874], ["Dy", 0.3441, 0.2397, 0.7372], ["O", 0.7222, 0.6191, 0.7126], ["Ho", 0.2742, 0.0108, 0.8667], ["O", 0.8561, 0.6817, 0.9607], ["O", 0.7659, 0.319, 0.8995], ["O", 0.4875, 0.6905, 0.7125], ["Ho", 0.3483, 0.5353, 0.9312], ["Ho", 0.6218, 0.4481, 0.6801], ["O", 0.256, 0.8037, 0.8403], ["Dy", 0.8492, 0.326, 0.6733], ["O", 0.4133, 0.6191, 0.8455], ["Ho", 0.1481, 0.6954, 0.681], ["O", 0.973, 0.9917, 0.961], ["O", 0.895, 0.9398, 0.7157], ["O", 0.2852, 0.5541, 0.7707], ["O", 0.5917, 0.963, 0.8419], ["Dy", 0.009, 0.3629, 0.9273], ["Ho", 0.9105, 0.3227, 0.8068], ["Dy", 0.4528, 0.5919, 0.7987], ["Dy", 0.3685, 0.8703, 0.9298], ["O", 0.534, 0.2765, 0.763], ["O", 0.5077, 0.0169, 0.6539], ["O", 0.9999, 0.9997, 0.9015], ["O", 0.815, 0.3542, 0.7189], ["O", 0.6389, 0.9945, 0.9048], ["O", 0.0085, 0.7352, 0.7104], ["Ho", 0.1055, 0.4106, 0.748], ["Ho", 0.7887, 0.7073, 0.8042], ["O", 0.9161, 0.184, 0.8978], ["O", 0.0512, 0.5461, 0.8991], ["Dy", 0.6561, 0.1727, 0.9356], ["O", 0.6303, 0.3366, 0.9573], ["O", 0.3388, 0.6818, 0.6565], ["O", 0.0427, 0.5039, 0.8353], ["Dy", 0.016, 0.6696, 0.9327], ["Ho", 0.6919, 0.6157, 0.9293], ["Dy", 0.4233, 0.931, 0.8103], ["Ho", 0.8756, 0.4977, 0.8679], ["O", 0.0124, 0.5092, 0.6535], ["O", 0.6867, 0.8237, 0.6564], ["O", 0.6287, 0.6269, 0.7711], ["O", 0.5188, 0.9931, 0.9627], ["Ho", 0.5737, 0.2931, 0.8094], ["O", 0.555, 0.4728, 0.8242], ["O", 0.2654, 0.8282, 0.7759], ["Ho", 0.5428, 0.8727, 0.6808], ["O", 0.179, 0.8496, 0.9601], ["O", 0.4721, 0.4738, 0.6562], ["O", 0.8545, 0.6388, 0.8989], ["O", 0.8614, 0.1547, 0.6569], ["O", 0.0017, 0.233, 0.7775], ["Ho", 0.2201, 0.6037, 0.8663], ["O", 0.1854, 0.8681, 0.6523], ["O", 0.1683, 0.3244, 0.6567], ["O", 0.5039, 0.4839, 0.9026], ["Dy", 0.3486, 0.0387, 0.6799], ["O", 0.0837, 0.9992, 0.845], ["Ho", 0.0844, 0.1888, 0.8717], ["O", 0.9732, 0.4889, 0.7726], ["Dy", 0.8654, 0.5656, 0.7389], ["O", 0.3831, 0.7174, 0.9007], ["O", 0.4431, 0.0927, 0.9113], ["O", 0.5042, 0.5193, 0.9594], ["Dy", 0.0503, 0.9168, 0.7435], ["O", 0.1953, 0.068, 0.7074], ["Dy", 0.7383, 0.1522, 0.8685], ["Ho", 0.3613, 0.7558, 0.7433], ["O", 0.8997, 0.1473, 0.8359], ["O", 0.4942, 0.2369, 0.7039], ["Dy", 0.4476, 0.2847, 0.9263], ["O", 0.7408, 0.8161, 0.8394], ["O", 0.1721, 0.3643, 0.9563], ["O", 0.9176, 0.6756, 0.8365], ["O", 0.2161, 0.3292, 0.718], ["Dy", 0.0547, 0.1422, 0.6862], ["Ho", 0.6368, 0.1727, 0.7409], ["Ho", 0.9039, 0.8235, 0.8704], ["O", 0.7218, 0.7945, 0.905], ["Dy", 0.8633, 0.7941, 0.6787], ["O", 0.8674, 0.917, 0.7807], ["Ho", 0.7375, 0.9817, 0.8054], ["Ho", 0.8325, 0.0017, 0.9272], ["O", 0.7491, 0.3218, 0.8374], ["Ho", 0.1456, 0.0083, 0.9349], ["O", 0.1682, 0.8586, 0.9033], ["O", 0.9508, 0.7249, 0.7729], ["O", 0.2881, 0.2013, 0.8888], ["O", 0.0102, 0.9876, 0.6539]]}, "structure_after_r2scan": {"lattice_angstrom": [[9.567, 5.524, 0.0], [-9.567, 5.524, 0.0], [0.0, 0.0, 45.675]], "sites_fractional": [["Ga", 0.004, 0.501, 0.614], ["Ga", 0.1644, 0.8334, 0.6148], ["Ga", 0.0004, 0.9947, 0.6143], ["Ga", 0.166, 0.3315, 0.6171], ["Ga", 0.3364, 0.668, 0.6161], ["Ga", 0.3349, 0.1678, 0.6057], ["Ga", 0.4971, 0.5004, 0.6154], ["Ga", 0.6727, 0.829, 0.6168], ["Ga", 0.5063, 0.0002, 0.6149], ["Ga", 0.6724, 0.3297, 0.6131], ["Ga", 0.8269, 0.655, 0.6129], ["Ga", 0.839, 0.158, 0.6164], ["N", 0.1708, 0.6695, 0.6009], ["N", 0.3357, 0.9995, 0.6004], ["N", 0.1663, 0.1659, 0.6001], ["N", 0.3304, 0.4983, 0.6012], ["N", 0.5042, 0.8319, 0.6014], ["N", 0.5045, 0.3348, 0.6004], ["N", 0.6632, 0.6614, 0.5999], ["N", 0.8358, 0.9954, 0.6003], ["N", 0.6732, 0.1631, 0.6005], ["N", 0.8365, 0.4951, 0.5988], ["N", 0.9965, 0.8268, 0.6001], ["N", 0.0012, 0.3306, 0.6012], ["Ga", 0.1675, 0.6667, 0.558], ["Ga", 0.3338, 0.9976, 0.5568], ["Ga", 0.164, 0.167, 0.5569], ["Ga", 0.3324, 0.5, 0.5584], ["Ga", 0.5009, 0.8324, 0.5585], ["Ga", 0.5031, 0.3365, 0.5568], ["Ga", 0.6661, 0.6669, 0.5577], ["Ga", 0.8326, 0.9993, 0.5579], ["Ga", 0.6683, 0.1659, 0.5579], ["Ga", 0.8345, 0.4999, 0.5569], ["Ga", 0.9992, 0.8323, 0.5576], ["Ga", 0.9997, 0.3326, 0.5584], ["N", 0.0, 0.5, 0.5434], ["N", 0.1667, 0.8333, 0.5434], ["N", 0.0, 0.0, 0.5434], ["N", 0.1667, 0.3333, 0.5434], ["N", 0.3333, 0.6667, 0.5434], ["N", 0.3333, 0.1667, 0.5434], ["N", 0.5, 0.5, 0.5434], ["N", 0.6667, 0.8333, 0.5434], ["N", 0.5, 0.0, 0.5434], ["N", 0.6667, 0.3333, 0.5434], ["N", 0.8333, 0.6667, 0.5434], ["N", 0.8333, 0.1667, 0.5434], ["Ga", 0.0, 0.5, 0.5006], ["Ga", 0.1667, 0.8333, 0.5006], ["Ga", 0.0, 0.0, 0.5006], ["Ga", 0.1667, 0.3333, 0.5006], ["Ga", 0.3333, 0.6667, 0.5006], ["Ga", 0.3333, 0.1667, 0.5006], ["Ga", 0.5, 0.5, 0.5006], ["Ga", 0.6667, 0.8333, 0.5006], ["Ga", 0.5, 0.0, 0.5006], ["Ga", 0.6667, 0.3333, 0.5006], ["Ga", 0.8333, 0.6667, 0.5006], ["Ga", 0.8333, 0.1667, 0.5006], ["N", 0.1667, 0.6667, 0.4865], ["N", 0.3333, 1.0, 0.4865], ["N", 0.1667, 0.1667, 0.4865], ["N", 0.3333, 0.5, 0.4865], ["N", 0.5, 0.8333, 0.4865], ["N", 0.5, 0.3333, 0.4865], ["N", 0.6667, 0.6667, 0.4865], ["N", 0.8333, 1.0, 0.4865], ["N", 0.6667, 0.1667, 0.4865], ["N", 0.8333, 0.5, 0.4865], ["N", 0.0, 0.8333, 0.4865], ["N", 1.0, 0.3333, 0.4865], ["Ga", 0.1667, 0.6667, 0.4437], ["Ga", 0.3333, 1.0, 0.4437], ["Ga", 0.1667, 0.1667, 0.4437], ["Ga", 0.3333, 0.5, 0.4437], ["Ga", 0.5, 0.8333, 0.4437], ["Ga", 0.5, 0.3333, 0.4437], ["Ga", 0.6667, 0.6667, 0.4437], ["Ga", 0.8333, 1.0, 0.4437], ["Ga", 0.6667, 0.1667, 0.4437], ["Ga", 0.8333, 0.5, 0.4437], ["Ga", 0.0, 0.8333, 0.4437], ["Ga", 1.0, 0.3333, 0.4437], ["N", 0.0, 0.5, 0.4297], ["N", 0.1667, 0.8333, 0.4297], ["N", 0.0, 0.0, 0.4297], ["N", 0.1667, 0.3333, 0.4297], ["N", 0.3333, 0.6667, 0.4297], ["N", 0.3333, 0.1667, 0.4297], ["N", 0.5, 0.5, 0.4297], ["N", 0.6667, 0.8333, 0.4297], ["N", 0.5, 0.0, 0.4297], ["N", 0.6667, 0.3333, 0.4297], ["N", 0.8333, 0.6667, 0.4297], ["N", 0.8333, 0.1667, 0.4297], ["Ga", 0.0, 0.5, 0.3868], ["Ga", 0.1667, 0.8333, 0.3868], ["Ga", 0.0, 0.0, 0.3868], ["Ga", 0.1667, 0.3333, 0.3868], ["Ga", 0.3333, 0.6667, 0.3868], ["Ga", 0.3333, 0.1667, 0.3868], ["Ga", 0.5, 0.5, 0.3868], ["Ga", 0.6667, 0.8333, 0.3868], ["Ga", 0.5, 0.0, 0.3868], ["Ga", 0.6667, 0.3333, 0.3868], ["Ga", 0.8333, 0.6667, 0.3868], ["Ga", 0.8333, 0.1667, 0.3868], ["N", 0.1667, 0.6667, 0.3728], ["N", 0.3333, 1.0, 0.3728], ["N", 0.1667, 0.1667, 0.3728], ["N", 0.3333, 0.5, 0.3728], ["N", 0.5, 0.8333, 0.3728], ["N", 0.5, 0.3333, 0.3728], ["N", 0.6667, 0.6667, 0.3728], ["N", 0.8333, 1.0, 0.3728], ["N", 0.6667, 0.1667, 0.3728], ["N", 0.8333, 0.5, 0.3728], ["N", 0.0, 0.8333, 0.3728], ["N", 1.0, 0.3333, 0.3728], ["H", 0.3333, 1.0, 0.3505], ["H", 0.1667, 0.1667, 0.3505], ["H", 0.3333, 0.5, 0.3505], ["H", 0.5, 0.8333, 0.3505], ["H", 0.6667, 0.6667, 0.3505], ["H", 0.6667, 0.1667, 0.3505], ["H", 0.8333, 0.5, 0.3505], ["H", 0.0, 0.8333, 0.3505], ["H", 1.0, 0.3333, 0.3505], ["Ga", 0.9968, 0.4981, 0.9992], ["Ga", 0.1689, 0.8356, 0.0002], ["Ga", 0.9979, 0.0004, 0.0002], ["Ga", 0.1665, 0.3368, 0.9968], ["Ga", 0.3296, 0.6672, 0.9986], ["Ga", 0.3294, 0.1686, 0.0002], ["Ga", 0.498, 0.5019, 0.9992], ["Ga", 0.6635, 0.8335, 0.0085], ["Ga", 0.5003, 0.0015, 0.0014], ["Ga", 0.6617, 0.3375, 0.9975], ["Ga", 0.8396, 0.6704, 0.9997], ["Ga", 0.8348, 0.1703, 0.9984], ["N", 0.1641, 0.6664, 0.0138], ["N", 0.3341, 0.0036, 0.0143], ["N", 0.1628, 0.1699, 0.0136], ["N", 0.3322, 0.502, 0.0133], ["N", 0.4959, 0.8316, 0.0153], ["N", 0.4971, 0.3356, 0.0137], ["N", 0.6689, 0.6677, 0.0138], ["N", 0.8311, 0.0026, 0.0142], ["N", 0.6689, 0.1728, 0.013], ["N", 0.8297, 0.4991, 0.0135], ["N", 0.0025, 0.8366, 0.0145], ["N", 0.0003, 0.3333, 0.0133], ["Ga", 0.166, 0.6663, 0.0563], ["Ga", 0.3328, 0.0006, 0.0568], ["Ga", 0.1666, 0.1683, 0.0562], ["Ga", 0.3324, 0.4997, 0.0559], ["Ga", 0.4969, 0.8326, 0.058], ["Ga", 0.5, 0.3333, 0.0563], ["Ga", 0.667, 0.6643, 0.0573], ["Ga", 0.8354, 0.0029, 0.0575], ["Ga", 0.6679, 0.1688, 0.056], ["Ga", 0.8327, 0.499, 0.0561], ["Ga", 0.0007, 0.8337, 0.0568], ["Ga", 0.001, 0.3337, 0.056], ["N", 0.0, 0.5, 0.0709], ["N", 0.1667, 0.8333, 0.0709], ["N", 0.0, 0.0, 0.0709], ["N", 0.1667, 0.3333, 0.0709], ["N", 0.3333, 0.6667, 0.0709], ["N", 0.3333, 0.1667, 0.0709], ["N", 0.5, 0.5, 0.0709], ["N", 0.6667, 0.8333, 0.0709], ["N", 0.5, 0.0, 0.0709], ["N", 0.6667, 0.3333, 0.0709], ["N", 0.8333, 0.6667, 0.0709], ["N", 0.8333, 0.1667, 0.0709], ["Ga", 0.0, 0.5, 0.1137], ["Ga", 0.1667, 0.8333, 0.1137], ["Ga", 0.0, 0.0, 0.1137], ["Ga", 0.1667, 0.3333, 0.1137], ["Ga", 0.3333, 0.6667, 0.1137], ["Ga", 0.3333, 0.1667, 0.1137], ["Ga", 0.5, 0.5, 0.1137], ["Ga", 0.6667, 0.8333, 0.1137], ["Ga", 0.5, 0.0, 0.1137], ["Ga", 0.6667, 0.3333, 0.1137], ["Ga", 0.8333, 0.6667, 0.1137], ["Ga", 0.8333, 0.1667, 0.1137], ["N", 0.1667, 0.6667, 0.1277], ["N", 0.3333, 1.0, 0.1277], ["N", 0.1667, 0.1667, 0.1277], ["N", 0.3333, 0.5, 0.1277], ["N", 0.5, 0.8333, 0.1277], ["N", 0.5, 0.3333, 0.1277], ["N", 0.6667, 0.6667, 0.1277], ["N", 0.8333, 1.0, 0.1277], ["N", 0.6667, 0.1667, 0.1277], ["N", 0.8333, 0.5, 0.1277], ["N", 0.0, 0.8333, 0.1277], ["N", 1.0, 0.3333, 0.1277], ["Ga", 0.1667, 0.6667, 0.1706], ["Ga", 0.3333, 1.0, 0.1706], ["Ga", 0.1667, 0.1667, 0.1706], ["Ga", 0.3333, 0.5, 0.1706], ["Ga", 0.5, 0.8333, 0.1706], ["Ga", 0.5, 0.3333, 0.1706], ["Ga", 0.6667, 0.6667, 0.1706], ["Ga", 0.8333, 1.0, 0.1706], ["Ga", 0.6667, 0.1667, 0.1706], ["Ga", 0.8333, 0.5, 0.1706], ["Ga", 0.0, 0.8333, 0.1706], ["Ga", 1.0, 0.3333, 0.1706], ["N", 0.0, 0.5, 0.1846], ["N", 0.1667, 0.8333, 0.1846], ["N", 0.0, 0.0, 0.1846], ["N", 0.1667, 0.3333, 0.1846], ["N", 0.3333, 0.6667, 0.1846], ["N", 0.3333, 0.1667, 0.1846], ["N", 0.5, 0.5, 0.1846], ["N", 0.6667, 0.8333, 0.1846], ["N", 0.5, 0.0, 0.1846], ["N", 0.6667, 0.3333, 0.1846], ["N", 0.8333, 0.6667, 0.1846], ["N", 0.8333, 0.1667, 0.1846], ["Ga", 0.0, 0.5, 0.2274], ["Ga", 0.1667, 0.8333, 0.2274], ["Ga", 0.0, 0.0, 0.2274], ["Ga", 0.1667, 0.3333, 0.2274], ["Ga", 0.3333, 0.6667, 0.2274], ["Ga", 0.3333, 0.1667, 0.2274], ["Ga", 0.5, 0.5, 0.2274], ["Ga", 0.6667, 0.8333, 0.2274], ["Ga", 0.5, 0.0, 0.2274], ["Ga", 0.6667, 0.3333, 0.2274], ["Ga", 0.8333, 0.6667, 0.2274], ["Ga", 0.8333, 0.1667, 0.2274], ["N", 0.1667, 0.6667, 0.2415], ["N", 0.3333, 1.0, 0.2415], ["N", 0.1667, 0.1667, 0.2415], ["N", 0.3333, 0.5, 0.2415], ["N", 0.5, 0.8333, 0.2415], ["N", 0.5, 0.3333, 0.2415], ["N", 0.6667, 0.6667, 0.2415], ["N", 0.8333, 1.0, 0.2415], ["N", 0.6667, 0.1667, 0.2415], ["N", 0.8333, 0.5, 0.2415], ["N", 0.0, 0.8333, 0.2415], ["N", 1.0, 0.3333, 0.2415], ["H", 0.3333, 1.0, 0.2638], ["H", 0.1667, 0.1667, 0.2638], ["H", 0.3333, 0.5, 0.2638], ["H", 0.5, 0.8333, 0.2638], ["H", 0.6667, 0.6667, 0.2638], ["H", 0.6667, 0.1667, 0.2638], ["H", 0.8333, 0.5, 0.2638], ["H", 0.0, 0.8333, 0.2638], ["H", 1.0, 0.3333, 0.2638], ["O", 0.8394, 0.1644, 0.9575], ["Ho", 0.3189, 0.494, 0.6853], ["O", 0.3367, 0.6809, 0.9588], ["O", 0.2029, 0.0839, 0.7701], ["O", 0.2149, 0.2854, 0.8333], ["O", 0.9869, 0.488, 0.9595], ["O", 0.5321, 0.8051, 0.7849], ["Ho", 0.6863, 0.7674, 0.7357], ["Dy", 0.0877, 0.1095, 0.8048], ["O", 0.6794, 0.3252, 0.6531], ["Ho", 0.5742, 0.7876, 0.8737], ["Ho", 0.0849, 0.6638, 0.8049], ["Ho", 0.3981, 0.3996, 0.8598], ["O", 0.3058, 0.1662, 0.9603], ["O", 0.3476, 0.8643, 0.7051], ["O", 0.2044, 0.3993, 0.8926], ["O", 0.4228, 0.0946, 0.8305], ["O", 0.1925, 0.5635, 0.7146], ["O", 0.6173, 0.9479, 0.7266], ["O", 0.7976, 0.6169, 0.6519], ["O", 0.6993, 0.1347, 0.7887], ["Dy", 0.3426, 0.2258, 0.737], ["O", 0.7386, 0.6115, 0.713], ["Ho", 0.2748, 0.9994, 0.867], ["O", 0.8546, 0.6742, 0.9599], ["O", 0.7761, 0.3093, 0.8996], ["O", 0.4891, 0.6713, 0.7115], ["Ho", 0.3489, 0.5256, 0.9313], ["Ho", 0.6208, 0.4537, 0.6791], ["O", 0.2556, 0.7852, 0.8409], ["Dy", 0.848, 0.3224, 0.6742], ["O", 0.4158, 0.6013, 0.8464], ["Ho", 0.1615, 0.6856, 0.6821], ["O", 0.9769, 0.9865, 0.9607], ["O", 0.8973, 0.9203, 0.7156], ["O", 0.2969, 0.5388, 0.7699], ["O", 0.5938, 0.9459, 0.8425], ["Dy", 0.0092, 0.3531, 0.9264], ["Ho", 0.9163, 0.3069, 0.8079], ["Dy", 0.4608, 0.5827, 0.7994], ["Dy", 0.3718, 0.8618, 0.9288], ["O", 0.5303, 0.2352, 0.762], ["O", 0.5019, 0.0043, 0.6547], ["O", 0.997, 0.9827, 0.9016], ["O", 0.8254, 0.3327, 0.7211], ["O", 0.6374, 0.98, 0.9053], ["O", 0.0215, 0.7217, 0.7115], ["Ho", 0.1115, 0.4, 0.7489], ["Ho", 0.7979, 0.6989, 0.8036], ["O", 0.9149, 0.1677, 0.898], ["O", 0.0549, 0.5384, 0.8988], ["Dy", 0.6587, 0.1639, 0.9355], ["O", 0.6304, 0.328, 0.9569], ["O", 0.3384, 0.6731, 0.6571], ["O", 0.0442, 0.4885, 0.836], ["Dy", 0.0169, 0.661, 0.9323], ["Ho", 0.6913, 0.602, 0.9282], ["Dy", 0.4216, 0.9111, 0.8115], ["Ho", 0.88, 0.4854, 0.8676], ["O", 0.0119, 0.5073, 0.6546], ["O", 0.6867, 0.826, 0.6563], ["O", 0.6362, 0.6185, 0.7712], ["O", 0.5152, 0.9872, 0.9626], ["Ho", 0.5749, 0.2728, 0.8089], ["O", 0.5442, 0.4438, 0.823], ["O", 0.2657, 0.8043, 0.7768], ["Ho", 0.5415, 0.8597, 0.6811], ["O", 0.1784, 0.8425, 0.9597], ["O", 0.4724, 0.479, 0.6553], ["O", 0.8545, 0.6251, 0.8982], ["O", 0.8615, 0.1542, 0.6572], ["O", 0.0113, 0.2241, 0.7783], ["Ho", 0.222, 0.587, 0.8667], ["O", 0.1656, 0.8523, 0.6549], ["O", 0.1657, 0.3169, 0.6571], ["O", 0.5012, 0.4707, 0.9023], ["Dy", 0.3452, 0.0292, 0.6809], ["O", 0.0857, 0.9856, 0.846], ["Ho", 0.0841, 0.1737, 0.8726], ["O", 0.9803, 0.4745, 0.7739], ["Dy", 0.8775, 0.5503, 0.739], ["O", 0.3842, 0.7038, 0.9006], ["O", 0.4489, 0.0857, 0.9103], ["O", 0.5081, 0.518, 0.9592], ["Dy", 0.0499, 0.9049, 0.7461], ["O", 0.1882, 0.0501, 0.7089], ["Dy", 0.739, 0.1376, 0.8686], ["Ho", 0.3702, 0.7441, 0.7443], ["O", 0.8995, 0.1295, 0.8364], ["O", 0.4753, 0.2451, 0.6994], ["Dy", 0.4474, 0.2727, 0.926], ["O", 0.7393, 0.7966, 0.8391], ["O", 0.1736, 0.3611, 0.9566], ["O", 0.9208, 0.6627, 0.8364], ["O", 0.2116, 0.3146, 0.7179], ["Dy", 0.0486, 0.1345, 0.6874], ["Ho", 0.6547, 0.1501, 0.744], ["Ho", 0.9035, 0.8091, 0.8702], ["O", 0.7228, 0.7816, 0.9048], ["Dy", 0.9128, 0.7927, 0.6793], ["O", 0.8835, 0.9082, 0.7828], ["Ho", 0.738, 0.9613, 0.8064], ["Ho", 0.833, 0.9888, 0.927], ["O", 0.7509, 0.3084, 0.8372], ["Ho", 0.1464, 0.999, 0.9345], ["O", 0.1727, 0.8504, 0.9033], ["O", 0.9543, 0.7068, 0.7731], ["O", 0.2836, 0.1847, 0.8897], ["O", 0.0169, 0.9913, 0.6538]]}, "definitions": "The barrier for holes is the channel's valence edge less the insulator's, and that for electrons is the insulator's conduction edge less the channel's. By our own rule, the glass's valence edge passes over one filled level for every 20 anions, which in oxides usually puts it 0.2 to 0.7 eV under the highest, and with nitrogen can put it further. Its conduction edge passes over up to as many empty levels that are spread over fewer than ten atoms.", "run_times": ["r²SCAN and HSE06 on the channel's crystal in our DFT code (4 atoms): 11 s on 16 vCPUs (Intel Xeon).", "melt, quench and vibrations of the glass with PET-MAD, 6 runs (100 atoms): 1,720 to 2,027 s each on 4 vCPUs (AMD EPYC).", "r²SCAN relaxation of the glass in our DFT code, 6 runs (100 atoms): 150 to 408 s each on 16 vCPUs (Intel Xeon).", "levels of the glass in our DFT code, once with HSE06 and twice with dielectric-dependent PBE0, 6 runs (100 atoms): 287 to 446 s each on 16 vCPUs (Intel Xeon).", "melt and quench of the insulator on the channel with PET-MAD, 10 runs (277 atoms): 789 to 1,380 s each on 16 vCPUs (AMD EPYC, Intel Xeon).", "r²SCAN relaxation of the stack in our DFT code, 10 runs (367 atoms): 320 to 744 s each on 16 vCPUs (AMD EPYC, Intel Xeon)."]}